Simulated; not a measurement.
{"formula": "Li2CaZrCl8", "space_group": "P-1", "property": "orbital make-up of the electronic states", "method": {"name": "r²SCAN+rVV10, with Löwdin's projections of the states", "program": "our DFT code", "known_error": "In our tests on 61 crystals, our DFT code and VASP agreed within 0.05 eV on a centre and 1 point on a share nine times in ten, but another choice of orbitals often changes a share by 10 to 60% of itself, and typically moves a centre by 0.1 eV, or by 0.3 for an early metal's d and 0.7 for a metal's p."}, "notes": ["Our DFT code projects the states on free atoms' orbitals, made orthogonal by Löwdin's method, and our own script averages over energy, so counts and shares are approximate.", "A shell's centre is the mean energy of the middle 80% of its filled states, over all its element's atoms, and its marks are the means around their 10% and 90% points. Its count includes its share of the bonds, so a formally empty shell has one too.", "Energies are from the valence-band top, and states are counted down to −17 eV. A shell may have gaps between its marks, so its centre is a mean and needn't be a level. Weight in a distant band can pull a mark far out, and the centre too.", "The shares of the highest filled and the lowest empty state are means over any states that are degenerate with them. Those within 0.3 eV can differ, since a flatter band nearby can outweigh that state.", "The rest of the states lies in shells that aren't named, such as most elements' outer s, or in no orbital, as between the atoms. Most metals' empty p shells aren't projected on, so their neighbours' counts and shares take in part of that weight.", "The empty d shell of Ca is projected on for the shares, and not for the counts.", "The d shell of Ca is wide enough to take in part of the neighbours' states, so its weight in the filled states can be too high.", "The remaining notes are on the crystal's structure and ground state.", "The gap of a halide in r²SCAN+rVV10 is typically 25 to 35% too narrow, by our tests."], "values": {"filled_shells": {"Zr 4d": {"electrons_per_atom": 2.4, "centre_eV": null, "lower_mark_eV": null, "upper_mark_eV": -1.7}, "Cl 3p": {"electrons_per_atom": 5.6, "centre_eV": -1.42, "lower_mark_eV": -2.8, "upper_mark_eV": -0.3}}, "shares_within_0.3_eV_of_the_valence_band_top_percent": {"Cl 3p": 98, "Ca 3d": 1, "the rest": 1}, "shares_within_0.3_eV_of_the_conduction_band_bottom_percent": {"Zr 4d": 79, "Cl 3p": 15, "Ca 3d": 2, "the rest": 5}, "shares_of_the_highest_filled_state_percent": {"Cl 3p": 99, "the rest": 1}, "shares_of_the_lowest_empty_state_percent": {"Zr 4d": 77, "Cl 3p": 11, "Ca 3d": 4, "the rest": 7}}, "structure": {"cell": {"a": 6.342, "b": 6.386, "c": 7.908, "alpha": 72.54, "beta": 89.09, "gamma": 78.55}, "sites": [["Li", "2i", 0.4583, 0.3523, 0.184], ["Ca", "1a", 0, 0, 0], ["Zr", "1b", 0, 0, 0.5], ["Cl", "2i", 0.1219, 0.2246, 0.6697], ["Cl", "2i", 0.1013, 0.2531, 0.2111], ["Cl", "2i", 0.3588, 0.7615, 0.5361], ["Cl", "2i", 0.3924, 0.7404, 0.0608]], "relaxed_in": "r²SCAN+rVV10", "starting_structure": "a calculated one from the Alexandria database"}, "ground_state": {"method": "r²SCAN+rVV10", "program": "our DFT code", "energy_above_hull_meV_per_atom": 48, "magnetic_order": "none"}, "notes_on_the_results": {"notes": ["Part of Zr 4d lies far down, among the s bands, which pull its lower mark down to −11.9 eV, and can pull its centre too, which comes out at −3.33 eV, so neither is given as a value."]}, "run_times": {"this_property": ["Our DFT code, r²SCAN+rVV10 single point with density of states, 2 runs (12 atoms, 80 k-points, 720-point k-mesh for the density of states): 48 to 59 s each on 16 vCPUs (Intel Xeon).", "Of these, the runs added for the analysis of the shells (methods run: r²SCAN+rVV10) used 13 vCPU-minutes.", "Of these, the runs added for the analysis of the band edges (methods run: r²SCAN+rVV10) used 16 vCPU-minutes.", "A calculation may also rest on runs that weren't added for it."]}}